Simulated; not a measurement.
{"formula": "Y2Al2Ge", "space_group": "Cmcm", "property": "optical response and colour of a metal", "method": {"name": "r²SCAN", "program": "dft", "known_error": "In our tests on 21 metals, its reflectance near 633 nm missed the measured one by 4 percentage points in the median, but by 19 to 28 in copper, TiN and AuAl₂, and in an earlier test by 38 in VN."}, "notes": ["The spectrum is that of independent particles, without local fields or spin–orbit coupling. The free electrons' damping isn't calculated, but taken as 0.1 eV. The transitions between bands are smeared by 0.1 eV, and their lifetimes, which would smooth peaks and dips, are left out.", "A reflectance is a flat surface's at normal incidence, and the colour is that of its mirror reflection in daylight. They and ε are means over polarisations. The film is free-standing and has that mean ε, and the sunlight is AM1.5G. The sphere is far smaller than the wavelength, and a value for a range is a mean over photon energy. The dip is the lowest clear local minimum from 390 to 750 nm, and its place is only rough.", "The lowest plasmon is taken as the first energy at which ε₁ rises through zero with an ε₂ under 2, or under 5 if that zero is sharp. The strongest peak of energy loss can lie far higher. Over 8 eV ε₁ often grazes zero, so the plasmon can be many eV wide, and another zero could have counted. Its energy hasn't been tested against measurement."], "structure": {"cell": {"a": 3.94, "b": 26.037, "c": 4.371}, "sites": [["Y", "4c", 0, 0.0761, 0.25], ["Y", "4c", 0, 0.7044, 0.25], ["Al", "4c", 0, 0.379, 0.25], ["Al", "4c", 0, 0.4756, 0.25], ["Ge", "4c", 0, 0.8191, 0.25]], "relaxed_in": "r²SCAN", "starting_structure": "a guess, made by putting other elements into another crystal's structure, and relaxing or resizing it with learned potentials"}, "values": {"unscreened_plasma_energy_of_free_electrons_eV": 3.24, "least_unscreened_plasma_energy_over_polarisations_eV": 2.07, "polarisation_of_plasmon_and_onset": "along a", "lowest_plasmon_eV": 14.46, "interband_onset_eV": null, "reflectance_percent": {"450 nm": 46, "550 nm": 47, "633 nm": 45, "650 nm": 44}, "permittivity_at_633_nm": {"ε1": 7.8, "ε2": 16}, "dip_in_reflectance": {"wavelength_nm": 670, "reflectance_percent": 44}, "interband_ε2": {"0.5 eV": 29, "0.75 eV": 30, "1 eV": 23, "1.25 eV": 15, "1.5 eV": 17, "2 eV": 16, "3 eV": 15, "5 eV": 9.6}, "colour_CIELAB": {"L*": 74, "a*": -2, "b*": 0, "C*": 2}, "sunlight_absorbed_by_an_opaque_piece_percent": 50, "daylight_through_a_10_nm_film_percent": 26, "width_of_hyperbolic_range_eV": 0.0, "absorption_of_a_small_sphere_in_water_um2_per_um3": {"400 to 700 nm": 13, "700 to 1350 nm": 6.9}, "mean_interband_ε2_from_800_to_2500_nm": 22}, "ground_state": {"method": "r²SCAN", "program": "dft", "energy_above_hull_meV_per_atom": 24, "magnetic_order": "none"}, "notes_on_the_results": {"notes": ["The free electrons' plasma energy is 3.24 eV (4.5 along a, 2.1 along b and 2.7 along c). The plasmon is given for light polarised along a, where the crystal conducts best. That polarisation's ε₁ first rises through zero at 1.27 eV, but with an ε₂ of 13 that is too damped to count as a plasmon. The lowest zero that is sharp, or has little loss, is the plasmon at 14.46 eV.", "For light polarised along a, the ε₂ of the transitions between bands is already over 1 at 0.3 eV, the lowest energy that is looked at, so no onset is given. A clear window, in which it stays under 1 just above the plasmon, is looked for only where the plasmon lies under 5 eV.", "At 633 nm, depending on the polarisation, it reflects 46% along a, 46% along b and 43% along c, a contrast of 4 points by the unrounded values.", "The absorption of a small sphere of it in water has no strong, clear peak between 0.5 and 5 eV, but rises to 55 μm² per μm³ by 5 eV. The sphere's plasmon needs ε₁ near −3.5 and a small ε₂.", "From 0.39 eV to 1.27 eV, ε₁ is negative for one polarisation and positive for another, and that is the widest of several such stretches. But to count as hyperbolic it has to be larger in size than ε₂ in both, and no such range is 0.05 eV wide. Within that stretch it comes nearest at 0.58 eV, where ε is −39 + 37i along a, 23 + 31i along b and −7.2 + 33i along c."]}, "run_times": {"this_property": ["r²SCAN single point with independent-particle optics (10 atoms, 384 k-points, 192-point k-mesh for the optics, 128 bands, k·p interpolation between the k-points): 1.9 min on 4 vCPUs (AMD EPYC)."]}}